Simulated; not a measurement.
{"formula": "Ca2RhN2", "space_group": "I4/mmm", "property": "Bader charges", "method": {"name": "r²SCAN, with Bader's analysis of the density", "program": "our DFT code", "known_error": "In our tests on over 100 crystals, our DFT code's and VASP's mean charges of an element differed by 0.01 e in the median, and by about 0.3 e at most, in perchlorates, where our DFT code's match a calculation with all the electrons."}, "notes": ["A Bader charge is not an oxidation state: in a salt it's usually smaller, and in an alloy it also counts how the atoms share the space.", "Our own script averages the atoms' charges, and gives any maximum of the density on a bond between two like atoms of a non-metal or metalloid to those atoms.", "Electrons between the atoms, as in an electride, count as an atom's unless the density has a maximum there.", "The remaining notes are on the crystal's structure and ground state.", "r²SCAN can give a metal moments that are too large, or that the real one lacks, and can choose the wrong order."], "caution": "The crystal's structure or ground state is in some doubt; see the notes after the results.", "values": {"mean_charges_e": {"Ca": 1.46, "Rh": 0.04, "N": -1.48}, "mean_basin_volumes_Å3": {"Ca": 12.4, "Rh": 22.4, "N": 16.0}}, "structure": {"cell": {"a": 3.581, "c": 12.352}, "sites": [["Ca", "4e", 0, 0, 0.3491], ["Rh", "2a", 0, 0, 0], ["N", "4e", 0, 0, 0.1507]], "relaxed_in": "r²SCAN", "starting_structure": "a calculated one, made by putting other elements into a structure from the Materials Project or the Crystallography Open Database and relaxing it with the learned potential PET-OMat"}, "ground_state": {"method": "r²SCAN", "program": "our DFT code", "energy_above_hull_meV_per_atom": 55, "magnetic_order": "antiferromagnetic"}, "notes_on_the_results": {"notes": ["The remaining notes are on the crystal's structure and ground state.", "The Rh ions lie on a symmetry axis and, by a rough count from the net moment, may have their d level partly filled. Uniform strains that split it led to no clearly lower state, but no run started from a Jahn–Teller distortion that alternates from ion to ion. So r²SCAN could have missed a gap that needs such a distortion, or an order of the orbitals or charges.", "The ground state leaves out spin–orbit coupling, which is strong on Rh, and can change or remove the moments, and with them the order and any gap."]}, "run_times": {"this_property": ["Our DFT code, r²SCAN single point with Bader charges (10 atoms, 600 k-points, spin-polarised): 33 s on 16 vCPUs (AMD EPYC)."]}}